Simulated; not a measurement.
{"formula": "RuSe2", "space_group": "Pa-3", "property": "point defect", "of": {"defect": "Br on Se's site"}, "method": {"name": "r²SCAN supercell at one k-point, searched from several starting structures in PBEsol, corrected for its size, and set against HSE06's band edges", "program": "VASP 6.6.1, with our DFT code for the band edges and the permittivity, and pydefect 0.10.1 for the correction"}, "notes": ["Charges from +1 to −1 were calculated, in a supercell of 48 atoms whose images lie 10.3 Å apart. There, at one mean-value k-point, away from Γ, VASP relaxed eleven defect structures with PBEsol, and then, with r²SCAN, the best at each charge that the defect held. A relaxation stops, often at its first step in the second functional, once it is predicted to gain under 4 meV more in the first or 8 meV in the second, and that gain is counted. One that runs out of steps may have up to 50 meV left. The size correction (after Kumagai and Oba) uses a static permittivity of 21.", "Br₂ is taken as no richer than at 1000 K and 1 bar, and all else is at 0 K.", "Only the nearest neighbours are listed, so longer bonds may be left out."], "caution": "Some of these results are doubtful; see the notes after them.", "values": {"host_band_gap_eV": 1.26, "stable_charges": [1, 0], "transition_levels": [{"charges": "+1/0", "above_valence_band_eV": 1.25, "below_conduction_band_eV": 0.01, "kind": "shallow donor"}], "formation_energy_with_fermi_level_at_valence_band_top_eV": {"+1": 0.3, "0": 1.55}, "formation_energy_with_fermi_level_in_mid_gap_eV": 0.93, "growth_for_these_energies": {"favours_the_defect": "most", "chemical_potentials_from_elements_at_0_K_eV": {"Br": -1.08, "Se": -0.79}, "in_equilibrium_with": ["Br₂ gas at 1000 K and 1 bar", "elemental Ru"]}}, "structure": {"cell": {"a": 5.971}, "sites": [["Ru", "4a", 0, 0, 0], ["Se", "8c", 0.3803, 0.3803, 0.3803]], "relaxed_in": "r²SCAN", "starting_structure": "a measured one from the Crystallography Open Database"}, "ground_state": {"method": "r²SCAN", "program": "our DFT code", "energy_above_hull_meV_per_atom": 0, "magnetic_order": "none"}, "notes_on_the_results": {"notes": ["Aligned by the mean electrostatic potential, HSE06's valence-band top lies 0.56 eV below r²SCAN's, and its conduction-band bottom 0.21 eV above r²SCAN's, whose gap is 0.49 eV with the supercell's settings. Unless it is said below, a deep level stays put while those edges move, so its depth changes by that edge's shift.", "The level (+1/0) is shallow: no deeper state of its electron was found by a search that began in PBEsol, and a hydrogen-like model with a calculated band mass of 0.33 free-electron masses binds it by roughly 0.01 eV.", "At a charge of +1, it has 3 Ru at 2.52 Å and 1 Se at 2.67 Å, where Se had 1 Se at 2.48 Å and 3 Ru at 2.49 Å.", "This method can miss carriers that trap themselves on low-spin Co in its oxides, so it may miss one on Ru here, and a shallow level may in truth be deep. At a charge of −1 the extra electrons spread widely from each of the search's usual starting structures that settled in PBEsol, whose conduction band lies too low. So four distorted starting structures were relaxed again at a k-point where that band lies 0.65 eV higher. None gave a settled structure with those electrons localised in the gap. A DX centre isn't ruled out.", "With the Fermi level at the valence-band top, the formation energy is 3.46 eV at a charge of −1. By these runs that charge is never stable, and in a larger cell the defect may not keep it.", "The remaining notes are on the crystal's structure and ground state.", "At its size, the gap in r²SCAN is typically 20 to 40% too narrow, by our tests, and can be under half the real one."], "on_the_method": {"known_error": "Twenty donors' levels were 0.15 eV from measured ones on average, but the seven deeper than 0.1 eV were 0.4 off and the worst 1.4; formation energies were 0.5 eV off for Schottky and Frenkel pairs, nearly all in halides, and a like calculation of neutral oxygen vacancies was 0.8 eV off."}}, "run_times": {"this_property": ["Our DFT code, r²SCAN single point (12 atoms, 54 k-points): 4 s on 4 vCPUs (AMD EPYC).", "Our DFT code, HSE06 single point (12 atoms, 5×5×5 k-mesh): 40 s on 16 vCPUs (Intel Xeon).", "Our DFT code, r²SCAN single point with band energies (12 atoms, 5×5×5 k-mesh, bands at 4 k-points): 4 s on 4 vCPUs (AMD EPYC).", "Our DFT code, r²SCAN DFPT Γ-point phonons, permittivity and Born charges with their ground state (12 atoms, 108 k-points, further k-points of its own for the field's response): 57 s on 16 vCPUs (AMD EPYC).", "pydefect, finite-size charge corrections, 12 runs: 1 s each on 4 vCPUs (AMD EPYC), summing to 12 s.", "Its runs, timed or not, include those on the perfect crystal, and any on an element, but not those behind its hull of competing phases."]}}